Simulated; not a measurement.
{"formula": "Sr5In5Sn", "space_group": "P-6m2", "property": "optical response and colour of a metal", "method": {"name": "r²SCAN", "program": "dft", "known_error": "In our tests on 21 metals, its reflectance near 633 nm missed the measured one by 4 percentage points in the median, but by 19 to 28 in copper, TiN and AuAl₂, and in an earlier test by 38 in VN."}, "notes": ["The spectrum is that of independent particles, without local fields or spin–orbit coupling. The free electrons' damping isn't calculated, but taken as 0.1 eV. The transitions between bands are smeared by 0.1 eV, and their lifetimes, which would smooth peaks and dips, are left out.", "A reflectance is a flat surface's at normal incidence, and the colour is that of its mirror reflection in daylight. They and ε are means over polarisations. The film is free-standing and has that mean ε, and the sunlight is AM1.5G. The sphere is far smaller than the wavelength, and a value for a range is a mean over photon energy.", "The lowest plasmon is taken as the first energy at which ε₁ rises through zero with an ε₂ under 2, or under 5 if that zero is sharp. The strongest peak of energy loss can lie far higher. Over 8 eV ε₁ often grazes zero, so the plasmon can be many eV wide, and another zero could have counted. Its energy hasn't been tested against measurement."], "values": {"unscreened_plasma_energy_of_free_electrons_eV": 2.29, "least_unscreened_plasma_energy_over_polarisations_eV": 1.95, "polarisation_of_plasmon_and_onset": "across c", "lowest_plasmon_eV": 10.73, "interband_onset_eV": null, "reflectance_percent": {"450 nm": 54, "550 nm": 59, "633 nm": 57, "650 nm": 57}, "permittivity_at_633_nm": {"ε1": -2.5, "ε2": 21}, "interband_ε2": {"0.5 eV": 28, "0.75 eV": 22, "1 eV": 33, "1.25 eV": 38, "1.5 eV": 31, "2 eV": 21, "3 eV": 10, "5 eV": 4.8}, "plasmonic_quality_−ε1/ε2_at_633_nm": 0.12, "colour_CIELAB": {"L*": 81, "a*": -3, "b*": 4, "C*": 5}, "sunlight_absorbed_by_an_opaque_piece_percent": 42, "daylight_through_a_10_nm_film_percent": 24, "width_of_hyperbolic_range_eV": 0.0, "absorption_of_a_small_sphere_in_water_um2_per_um3": {"400 to 700 nm": 19, "700 to 1350 nm": 4.2}, "mean_interband_ε2_from_800_to_2500_nm": 31}, "structure": {"cell": {"a": 6.077, "c": 11.267}, "sites": [["Sr", "1a", 0, 0, 0], ["Sr", "2h", "1/3", "2/3", 0.3213], ["Sr", "2i", "2/3", "1/3", 0.1889], ["In", "2g", 0, 0, 0.2883], ["In", "3k", 0.8276, 0.1724, 0.5], ["Sn", "1c", "1/3", "2/3", 0]], "relaxed_in": "r²SCAN", "starting_structure": "a guess, made by putting other elements into a structure that a learned potential had relaxed, and scaling its cell"}, "ground_state": {"method": "r²SCAN", "program": "dft", "energy_above_hull_meV_per_atom": 87, "magnetic_order": "none"}, "notes_on_the_results": {"notes": ["The free electrons' plasma energy is 2.29 eV (2.4 across c and 2.0 along c). The plasmon is given for light polarised across c, where the crystal conducts best. That polarisation's ε₁ first rises through zero at 0.53 eV, but with an ε₂ of 32 that is too damped to count as a plasmon. The lowest zero that is sharp, or has little loss, is the plasmon at 10.73 eV.", "Up to 8 eV, the mean ε₂ of the transitions between bands has a local peak of 39 at 1.2 eV. For light polarised across c, the ε₂ of the transitions between bands is already over 1 at 0.3 eV, the lowest energy that is looked at, so no onset is given. A clear window, in which it stays under 1 just above the plasmon, is looked for only where the plasmon lies under 5 eV.", "At 633 nm, depending on the polarisation, it reflects 56% across c and 59% along c, a contrast of 3 points.", "The absorption of a small sphere of it in water has no strong, clear peak between 0.5 and 5 eV, but rises to 114 μm² per μm³ by 5 eV. The sphere's plasmon needs ε₁ near −3.5 and a small ε₂.", "From 1.41 eV to 1.67 eV, ε₁ is negative for one polarisation and positive for another, and that is the widest of several such stretches. But to count as hyperbolic it has to be larger in size than ε₂ in both, and no such range is 0.05 eV wide. Within that stretch it comes nearest at 1.57 eV, where ε is −6.9 + 30i across c and 6.2 + 29i along c."]}, "run_times": {"this_property": ["r²SCAN single point with independent-particle optics (11 atoms, 196 k-points, 187 bands, k·p interpolation between the k-points): 2.3 min on 4 vCPUs (AMD EPYC)."]}}